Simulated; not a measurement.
{"material": "amorphous SiO₂/largely crystalline HfO₂ with an oxide layer of 75% Be and 25% In", "family": "dipole layers between amorphous silica and largely crystalline hafnia", "design": {"dopant": "In", "codopant": "Be", "share": 75}, "added_cations_1e14_per_cm2": {"Be": 5.44, "In": 1.81}, "method": "Learned potentials made this structure. NEP89 quenched the two films, and PET-MAD relaxed them, and then, with every mass set to 25 u, melted the middle of the stack at 5000 K, held it at 3200 K for 4.5 ps, cooled it to 1400 K in 9 ps and then to 100 K, and relaxed it. r²SCAN at 500 eV (PAW, Γ point, dipole correction) then relaxed it for up to 12 steps, towards 0.12 eV/Å. Atoms tagged 0 stayed where the potentials put them, and those tagged 2 moved as one body. The undoped stacks' and crystalline oxides' values were calculated beforehand in the DFT code, with the same PAW files. A threshold shift is the vacuum step of a blank, which is the same stack with a layer of HfO₂, less this stack's.", "check_against_measurements": "This method missed its check: for six elements, differences between mean shifts were 0.32 V off, where 0.25 was allowed and predicting no change gives 0.44. That supports a large change's direction, and not its size. The other quantities are unchecked. No measured shift was compared for Be. No measured shift was compared for In.", "limits": "There is no silicon channel, gate metal or fixed charge, and the layer was put at the interface by hand. The potentials have no explicit long-range electrostatics. PET-MAD's energies favour large dipoles more than r²SCAN's do, so it probably exaggerates differences between layers. The slab's free faces can set its gap. The melt's height is fixed by an assumed volume for each oxide, which the added thickness mostly repeats.", "note": "This is one small glass. Its step scatters from glass to glass by 0.6 to 1.2 V, depending on the layer, so only the mean of many is a prediction. A state's shares are as the DFT code divides it among the atoms, and another division would give other shares.", "zero_of_the_shifts": "The blank only adds HfO₂ to HfO₂, which should shift nothing, yet its vacuum step lies 0.26 ± 0.05 V from that of the stack with no layer, for an unknown cause. So the zero of these shifts is unsure by about that much, and those from the blank were mostly more negative than the measured ones.", "threshold_shift_of_all_cells_V": {"mean": 0.143, "standard_error": 0.076, "cells": 128, "mean_from_the_stack_with_no_layer": 0.407}, "r2SCAN": {"vacuum_step_hafnia_less_silica_eV": -1.419, "slab_gap_eV": 3.834, "highest_filled_state_shares": {"O": 0.95, "Si": 0.02, "Hf": 0.01, "Be": 0.01, "In": 0.0}, "lowest_empty_state_shares": {"O": 0.5, "Si": 0.01, "Hf": 0.22, "Be": 0.03, "In": 0.25}, "threshold_shift_V": -0.199, "largest_force_left_eV_per_angstrom": 0.109, "dopants": {"Be": {"effective_coordination_number": 3.19, "oxygen_bond_angstrom": 1.579, "share_of_its_oxygens_on_Si": 0.37, "share_of_its_oxygens_on_Hf": 0.74}, "In": {"effective_coordination_number": 5.52, "oxygen_bond_angstrom": 2.159, "share_of_its_oxygens_on_Si": 0.18, "share_of_its_oxygens_on_Hf": 0.91}}, "Si_O_Si_bridges": 42, "oxygens_on_one_Si": 12, "O_O_bonds": 0}, "structure_from_the_learned_potentials": {"cell_angstrom": [10.5, 10.5, 28.0], "elements": "O O O O O O Si Si O Si Si O Si Si O O O Si O O O O O Si O Si O O O O O O Si O O Si Si Si O Si O O O O Si O O O Si O O Si Si Si O Si O O O Si O Si O O O Si O O O Si O O O Hf O Hf O O Hf O O O O O Hf Hf O O O O O O Hf O Hf O O O O Hf O O O O O O Hf Hf Hf Hf O O Hf O O O Hf Hf O O O Hf O O O Hf Hf Hf O Hf O O O Hf Hf O O Hf O O O O O Hf O O Be Be O O Be O Be O Be In O In O O Be", "tags": "01001011010111000000111110000110010111011001010100001110001000111111111121122112221212221211211211112221111212112222212221212222212112111211211111111111111111111", "positions_angstrom": [[6.141, 8.973, 7.39], [8.638, 8.31, 14.237], [9.391, 1.949, 9.15], [10.166, 5.298, 6.344], [0.793, 7.796, 10.064], [6.963, 2.756, 8.502], [8.343, 3.208, 9.284], [9.936, 9.217, 13.899], [1.742, 6.793, 5.572], [4.919, 8.88, 10.425], [8.683, 5.002, 6.95], [8.604, 0.361, 11.151], [10.252, 1.87, 13.951], [2.255, 2.996, 12.688], [5.403, 3.307, 6.544], [3.148, 7.397, 7.748], [1.824, 9.548, 8.073], [3.17, 6.574, 6.344], [3.683, 3.306, 8.522], [4.172, 9.455, 9.139], [4.001, 8.417, 11.666], [9.222, 2.856, 13.242], [9.021, 6.892, 11.034], [3.635, 3.741, 10.166], [5.547, 7.532, 9.812], [0.199, 6.823, 6.094], [8.494, 9.266, 6.666], [4.538, 7.1, 5.615], [6.724, 8.22, 5.094], [1.705, 4.27, 13.505], [10.089, 5.351, 14.792], [7.877, 6.436, 6.728], [0.592, 8.653, 8.66], [3.857, 5.368, 10.384], [10.077, 9.801, 9.143], [9.072, 0.433, 9.614], [10.497, 7.463, 11.459], [4.285, 8.824, 13.201], [7.638, 0.006, 8.904], [7.637, 6.34, 11.711], [7.038, 7.836, 18.635], [3.407, 5.007, 6.595], [8.854, 4.558, 8.523], [0.64, 6.319, 12.413], [5.357, 8.448, 6.033], [6.603, 2.839, 12.917], [4.016, 9.436, 6.375], [5.859, 10.014, 11.013], [8.147, 7.855, 5.884], [7.968, 3.675, 6.264], [6.979, 1.038, 6.557], [7.304, 10.127, 7.377], [5.08, 3.368, 12.638], [5.317, 5.964, 9.904], [4.225, 7.478, 14.108], [4.506, 4.257, 7.511], [0.11, 7.644, 7.496], [5.345, 5.358, 8.424], [6.884, 7.547, 12.372], [3.329, 9.028, 7.823], [9.567, 7.525, 5.116], [6.842, 2.643, 6.892], [8.213, 3.404, 10.87], [0.569, 9.068, 15.121], [2.326, 3.257, 11.053], [7.995, 3.548, 12.458], [4.933, 3.199, 11.002], [1.241, 1.756, 13.178], [6.645, 5.502, 10.718], [0.958, 5.677, 13.887], [10.467, 8.804, 12.417], [4.941, 4.773, 13.427], [10.349, 3.551, 22.904], [2.237, 0.266, 14.987], [8.472, 10.059, 17.528], [10.347, 10.241, 21.378], [5.097, 9.123, 21.091], [6.84, 5.209, 19.026], [8.604, 1.268, 18.726], [5.097, 6.401, 20.892], [5.098, 3.872, 21.082], [6.845, 3.552, 22.901], [3.214, 2.569, 18.348], [8.597, 9.126, 21.086], [5.188, 1.234, 18.677], [6.847, 4.99, 21.372], [10.35, 6.357, 22.844], [10.345, 1.108, 22.855], [0.194, 2.361, 15.433], [1.596, 9.122, 21.087], [10.322, 5.277, 19.279], [3.344, 5.183, 19.111], [1.596, 7.649, 22.475], [5.071, 9.988, 17.458], [4.866, 5.793, 15.144], [8.598, 3.876, 21.089], [5.78, 9.418, 13.785], [10.287, 7.814, 19.079], [8.771, 5.07, 17.158], [6.948, 3.766, 17.482], [5.105, 1.15, 20.894], [8.597, 6.404, 20.889], [3.344, 8.797, 22.906], [6.843, 10.474, 19.278], [3.207, 7.742, 19.204], [3.356, 0.091, 19.256], [3.182, 9.09, 17.813], [1.597, 2.402, 22.48], [8.682, 6.52, 18.735], [5.096, 7.65, 22.478], [1.869, 6.604, 14.798], [0.045, 2.484, 18.47], [10.349, 4.988, 21.372], [3.348, 6.355, 22.847], [1.602, 6.399, 20.889], [10.345, 8.799, 22.902], [3.347, 10.236, 21.377], [10.313, 9.085, 17.573], [6.846, 6.358, 22.846], [6.848, 8.8, 22.904], [8.598, 1.156, 20.894], [1.663, 1.363, 18.822], [1.599, 3.869, 21.085], [1.527, 10.448, 17.323], [3.348, 3.549, 22.902], [3.348, 4.987, 21.372], [8.596, 7.654, 22.474], [5.099, 2.404, 22.476], [3.35, 1.107, 22.847], [10.335, 3.734, 16.892], [1.593, 1.149, 20.897], [1.514, 7.77, 17.212], [8.025, 5.155, 12.835], [6.847, 10.242, 21.379], [8.364, 6.312, 15.426], [10.34, 0.023, 19.235], [6.868, 2.425, 19.093], [8.598, 2.403, 22.481], [3.068, 9.088, 15.77], [5.516, 2.356, 16.999], [6.852, 1.109, 22.854], [4.567, 7.184, 16.891], [3.279, 1.631, 15.742], [1.576, 6.344, 18.763], [4.003, 4.351, 16.428], [1.527, 4.705, 17.392], [7.202, 10.453, 10.98], [7.003, 8.241, 13.713], [3.75, 2.541, 13.146], [8.48, 2.551, 17.104], [1.789, 7.909, 15.582], [3.218, 10.027, 13.474], [7.296, 9.314, 18.355], [9.076, 7.508, 16.855], [4.133, 2.756, 16.355], [5.135, 6.672, 18.818], [6.678, 4.968, 15.805], [5.348, 8.835, 15.755], [9.711, 0.343, 13.973], [6.602, 7.273, 15.027], [3.071, 4.204, 17.815]]}, "structure_after_r2SCAN": {"cell_angstrom": [10.5, 10.5, 28.0], "elements": "O O O O O O Si Si O Si Si O Si Si O O O Si O O O O O Si O Si O O O O O O Si O O Si Si Si O Si O O O O Si O O O Si O O Si Si Si O Si O O O Si O Si O O O Si O O O Si O O O Hf O Hf O O Hf O O O O O Hf Hf O O O O O O Hf O Hf O O O O Hf O O O O O O Hf Hf Hf Hf O O Hf O O O Hf Hf O O O Hf O O O Hf Hf Hf O Hf O O O Hf Hf O O Hf O O O O O Hf O O Be Be O O Be O Be O Be In O In O O Be", "tags": "01001011010111000000111110000110010111011001010100001110001000111111111121122112221212221211211211112221111212112222212221212222212112111211211111111111111111111", "positions_angstrom": [[6.141, 8.973, 7.39], [8.61, 8.205, 14.137], [9.391, 1.949, 9.15], [10.166, 5.298, 6.344], [0.812, 7.737, 10.018], [6.963, 2.756, 8.502], [8.347, 3.205, 9.272], [9.92, 9.08, 13.803], [1.742, 6.793, 5.572], [4.96, 8.853, 10.383], [8.683, 5.002, 6.95], [8.626, 0.362, 11.164], [10.263, 1.735, 13.843], [2.277, 2.856, 12.608], [5.403, 3.307, 6.544], [3.148, 7.397, 7.748], [1.824, 9.548, 8.073], [3.17, 6.574, 6.344], [3.683, 3.306, 8.522], [4.172, 9.455, 9.139], [4.01, 8.348, 11.578], [9.218, 2.761, 13.212], [9.056, 6.739, 10.966], [3.652, 3.7, 10.146], [5.59, 7.508, 9.768], [0.199, 6.823, 6.094], [8.494, 9.266, 6.666], [4.538, 7.1, 5.615], [6.724, 8.22, 5.094], [1.728, 4.112, 13.446], [10.127, 5.184, 14.709], [7.877, 6.436, 6.728], [0.592, 8.653, 8.66], [3.875, 5.322, 10.406], [10.077, 9.801, 9.143], [9.056, 0.427, 9.613], [10.522, 7.329, 11.389], [4.274, 8.744, 13.112], [7.638, 0.006, 8.904], [7.661, 6.264, 11.657], [6.994, 7.656, 18.449], [3.407, 5.007, 6.595], [8.854, 4.558, 8.523], [0.661, 6.179, 12.341], [5.357, 8.448, 6.033], [6.614, 2.751, 12.874], [4.016, 9.436, 6.375], [5.892, 9.981, 10.987], [8.147, 7.855, 5.884], [7.968, 3.675, 6.264], [6.979, 1.038, 6.557], [7.304, 10.127, 7.377], [5.087, 3.257, 12.557], [5.316, 5.945, 9.907], [4.218, 7.377, 13.985], [4.506, 4.257, 7.511], [0.11, 7.644, 7.496], [5.345, 5.358, 8.424], [6.927, 7.507, 12.266], [3.329, 9.028, 7.823], [9.567, 7.525, 5.116], [6.842, 2.643, 6.892], [8.236, 3.411, 10.861], [0.54, 8.888, 15.015], [2.343, 3.172, 10.992], [7.999, 3.485, 12.443], [4.958, 3.111, 10.929], [1.23, 1.627, 13.038], [6.632, 5.434, 10.708], [0.987, 5.52, 13.805], [10.466, 8.669, 12.334], [4.911, 4.674, 13.299], [10.298, 3.354, 22.72], [2.18, 0.126, 14.895], [8.426, 9.865, 17.353], [10.296, 10.044, 21.195], [5.047, 8.926, 20.907], [6.794, 5.019, 18.849], [8.565, 1.078, 18.543], [5.046, 6.204, 20.708], [5.047, 3.674, 20.898], [6.794, 3.355, 22.717], [3.195, 2.387, 18.23], [8.546, 8.929, 20.902], [5.128, 1.072, 18.5], [6.796, 4.793, 21.188], [10.299, 6.16, 22.66], [10.294, 0.911, 22.672], [0.226, 2.172, 15.332], [1.545, 8.924, 20.903], [10.27, 5.068, 19.077], [3.312, 4.991, 18.947], [1.546, 7.452, 22.292], [5.018, 9.833, 17.314], [4.811, 5.672, 15.02], [8.547, 3.679, 20.906], [5.777, 9.32, 13.699], [10.244, 7.62, 18.909], [8.707, 4.88, 16.977], [6.909, 3.57, 17.295], [5.054, 0.953, 20.711], [8.546, 6.206, 20.705], [3.293, 8.6, 22.722], [6.801, 10.293, 19.1], [3.164, 7.547, 19.056], [3.297, -0.097, 19.091], [3.14, 8.903, 17.675], [1.546, 2.205, 22.296], [8.643, 6.335, 18.55], [5.046, 7.453, 22.294], [1.924, 6.439, 14.7], [-0.006, 2.298, 18.316], [10.298, 4.791, 21.188], [3.297, 6.157, 22.664], [1.551, 6.201, 20.706], [10.295, 8.601, 22.719], [3.296, 10.038, 21.194], [10.269, 8.89, 17.398], [6.796, 6.161, 22.663], [6.797, 8.602, 22.72], [8.547, 0.959, 20.711], [1.622, 1.19, 18.652], [1.548, 3.672, 20.902], [1.484, 10.288, 17.147], [3.298, 3.352, 22.719], [3.297, 4.79, 21.189], [8.546, 7.456, 22.29], [5.048, 2.207, 22.293], [3.299, 0.91, 22.663], [10.298, 3.58, 16.759], [1.542, 0.952, 20.714], [1.488, 7.593, 17.067], [8.016, 5.104, 12.852], [6.797, 10.044, 21.196], [8.324, 6.107, 15.247], [10.298, -0.17, 19.052], [6.823, 2.246, 18.908], [8.547, 2.206, 22.297], [3.039, 8.936, 15.64], [5.483, 2.17, 16.804], [6.801, 0.912, 22.671], [4.515, 7.034, 16.749], [3.218, 1.507, 15.604], [1.541, 6.154, 18.59], [3.984, 4.186, 16.289], [1.512, 4.502, 17.242], [7.23, 10.42, 11.14], [6.999, 8.139, 13.633], [3.774, 2.404, 13.059], [8.447, 2.362, 16.923], [1.8, 7.763, 15.45], [3.2, 9.938, 13.38], [7.255, 9.134, 18.184], [9.055, 7.306, 16.685], [4.126, 2.606, 16.154], [5.099, 6.476, 18.651], [6.627, 4.809, 15.636], [5.328, 8.682, 15.639], [9.724, 0.209, 13.867], [6.584, 7.136, 14.908], [3.046, 4.004, 17.669]]}, "run_times": ["melt and quench of 2 cells with the learned potential PET-MAD, 64 runs (161 atoms): 4,097 to 6,039 s each on 4 vCPUs (AMD EPYC).", "r²SCAN relaxation, 128 runs (161 atoms): 120 to 942 s each on 16 vCPUs (AMD EPYC, Intel Xeon).", "HSE06 single point, 4 runs (161 atoms): 430 to 622 s each on 16 vCPUs (AMD EPYC)."]}